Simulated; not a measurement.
{"title": "SiH₃CH₃(g) → SiH₂CH₃* + H*, at the two atoms of one dimer (bare Si and bare Si) on Si(001)-2×1, with one As atom in the nearest like top site that isn't bonded to the site", "sort": "dissociative adsorption", "process": "epitaxy on Si from the vapour, or its doping, pretreatment or contamination", "equation": "SiH₃CH₃(g) → SiH₂CH₃* + H*", "surface": "Si(001)-2×1, with one As atom in the nearest like top site that isn't bonded to the site: rows of dimers, eight to a cell. It is clean. The site is the two atoms of one dimer (Si and Si), which are bare. In the equation, * marks a group on the surface.", "molecules": ["methylsilane"], "series": [{"series": "dissociative adsorption, as a guest atom changes (reaction: SiH₃CH₃(g) → SiH₂CH₃* + H*; crystal: Si; face: (001)-2×1; cover of the other sites: none; at the two atoms of one dimer (bare Si and bare Si))", "what_changes": "a guest atom", "here": "with one As atom in the nearest like top site that isn't bonded to the site"}, {"series": "dissociative adsorption, as the reaction changes (crystal: Si; face: (001)-2×1; cover of the other sites: none; a guest atom: with one As atom in the nearest like top site that isn't bonded to the site; at the two atoms of one dimer (bare Si and bare Si))", "what_changes": "the reaction", "here": "SiH₃CH₃(g) → SiH₂CH₃* + H*"}], "method": {"slab": "The slab has 7 atomic layers, and was built at the bulk's r²SCAN+rVV10 lattice constants. Its lowest two layers are held, as is the underside's ending of H. The top's reconstruction and cover were chosen, and weren't tested against others. For this record DFT relaxed all but the 64 held atoms of the slab's 144 (Si₁₁₁AsH₃₂), in a periodic cell of 15.37 by 15.37 Å at 90° (2.36 nm²) that is 27.5 Å high.", "dft": "Plane-wave PAW DFT in our DFT code, with a cutoff of 510 eV (around which the plane waves fade out), the single k-point (0.25, 0.25), Gaussian smearing of 0.02 eV and a dipole correction. Each gas is one molecule in a box, at the same cutoff. Structures were converged on r²SCAN+rVV10's own forces, to 0.03 eV/Å unless a doubt says otherwise, by our optimiser, in which a learned potential only chooses the next point. Each energy is then a single point with a search for lower electronic states, magnetic ones included. The values in HSE06-D3(BJ), rev-vdW-DF2 and RPBE are such single points on r²SCAN+rVV10's structures, and not those methods' own minima or saddles. RPBE has no dispersion term, so can put a state that dispersion binds, as it does a large adsorbed molecule, far too high.", "search": "Paths were searched with the potential PET-MAD (PET-MAD-S 1.6, learned from r²SCAN without spin), with D3(BJ) added. From 2 choices of reacting atoms it relaxed 220 poses with the bonds half made, tried to climb from 37 of them to saddles, and drove the bonds from 20 other starts, and found 12 paths, repeats included. Some of those tries were on this slab with its other bare atoms of group IV capped by H, since the potential can let them catch the fragments. A saddle from there was only a first guess on the bare slab. 3 of the lowest paths were then tried in DFT. The record gives one that runs downhill from the gas if there is one, and otherwise the lowest, preferring those without side reactions. Each saddle has a negative curvature in DFT, and was followed down on both sides. A lower path, or another reaction altogether, may exist. Any barrier between the gas and the path's start wasn't searched for in DFT.", "zero_point_terms": "They are harmonic, from the vibrations of 14 atoms at and around the reacting bonds, with all the others held. Each is for r²SCAN+rVV10's own states, and needn't suit a method whose value is between others.", "warnings": "The optimiser's points go through the program's interface for dynamics, which can warn of a trajectory's energy whenever the search jumps to an unrelated structure. A real change of electronic state at a given structure shows against its single point, and is then listed as a doubt."}, "known_errors": ["This sort of step missed our check against measurements. Against 3 measured activation energies of hydrides' and HCl's sticking on Si(001) and Ge(001), with zero-point terms added and the lowest of our mechanisms for each, r²SCAN+rVV10 was off by 0.33 eV on average (98% of their mean size), and too low in each. On the same structures the error was 0.26 eV (77%) in HSE06-D3(BJ), 0.21 eV (62%) in rev-vdW-DF2, 0.19 eV (57%) in RPBE. An apparent activation energy of sticking is only a rough measure of the saddle's energy from the gas.", "In 94 random steps of this kind, a second search with two to four times the tries found a path more than 0.1 eV lower, or one with no barrier, in 6, where barriers averaged 1.0 eV. Six slower ones hadn't ended, and neither search can find a mechanism that wasn't among its routes.", "On our structures, mostly of non-metals, VASP's single points repeated 133 of r²SCAN+rVV10's barriers to 0.008 eV on average (1% of their mean size), and 159 reaction energies to 0.012 eV (1%). A finer k-mesh moved such values by under 0.01 eV on average (under 1%), and by 0.17 eV at most.", "Energies are electronic ones, extrapolated to no smearing, with no zero-point, thermal or entropy terms and no spin–orbit coupling. They hold for this slab and coverage, and the slab's size wasn't varied for this case."], "doubts": ["Some of these results are doubtful; see the notes after them."], "reacting_bonds": {"site_and_mechanism": "SiH₂CH₃ goes to a surface Si atom and H to the other", "bonds_to_form": ["Si145–Si11", "H150–Si12"], "bonds_to_break": ["Si145–H150"]}, "outcome": "One saddle was found on the path.", "values": [{"quantity": "barrier", "definition": "The energy of the saddle less that of the path's start.", "eV": {"r²SCAN+rVV10": 0.25, "HSE06-D3(BJ)": 0.26, "rev-vdW-DF2": 0.32, "RPBE": 0.33}, "agreement": "The slab's 3 methods with dispersion span 0.07 eV, or 28% of r²SCAN+rVV10's value.", "zero_point_term_to_add_eV": {"r²SCAN+rVV10": -0.02}}, {"quantity": "saddle's energy from the gas", "definition": "The energy of the saddle less that of the reactants apart. It's negative where the saddle lies below the gas's level.", "eV": {"r²SCAN+rVV10": -0.28, "HSE06-D3(BJ)": -0.38, "rev-vdW-DF2": -0.16, "RPBE": 0.3}, "agreement": "The slab's 3 methods with dispersion agree on the sign, and span 0.22 eV, or 79% of r²SCAN+rVV10's value. RPBE, without dispersion, has the opposite sign to r²SCAN+rVV10.", "zero_point_term_to_add_eV": {"r²SCAN+rVV10": 0.01}}, {"quantity": "reverse barrier", "definition": "The energy of the saddle less that of the path's end.", "eV": {"r²SCAN+rVV10": 2.1, "HSE06-D3(BJ)": 2.09, "rev-vdW-DF2": 2.0, "RPBE": 2.03}, "agreement": "The slab's 3 methods with dispersion span 0.10 eV, or 5% of r²SCAN+rVV10's value.", "zero_point_term_to_add_eV": {"r²SCAN+rVV10": -0.03}}, {"quantity": "adsorption energy", "definition": "The energy of the path's start less that of the reactants apart. It's negative where the gas binds, before it reacts. Only places near the reacting sites were searched.", "eV": {"r²SCAN+rVV10": -0.54, "HSE06-D3(BJ)": -0.64, "rev-vdW-DF2": -0.48, "RPBE": -0.02}, "agreement": "The slab's 3 methods with dispersion agree on the sign, and span 0.16 eV, or 30% of r²SCAN+rVV10's value.", "zero_point_term_to_add_eV": {"r²SCAN+rVV10": 0.03}}, {"quantity": "reaction energy", "definition": "The energy of the path's end less that of the reactants apart. It's negative where the step releases energy. The product is the minimum in which this path ends, and may not be the lowest.", "eV": {"r²SCAN+rVV10": -2.38, "HSE06-D3(BJ)": -2.47, "rev-vdW-DF2": -2.16, "RPBE": -1.72}, "agreement": "The slab's 3 methods with dispersion agree on the sign, and span 0.31 eV, or 13% of r²SCAN+rVV10's value. RPBE, without dispersion, has the same sign as r²SCAN+rVV10.", "zero_point_term_to_add_eV": {"r²SCAN+rVV10": 0.05}}, {"quantity": "reaction energy to the lowest product found", "definition": "The same equation's energy, to the lowest product of a separate search over sites and conformers, which a learned potential proposed and DFT relaxed. No path to that product was calculated. This case's series take this value. Its route or site, before it relaxed: SiH₂CH₃ goes to a surface Si atom and H to the other. In it Si11 is bonded to Si145, Si27, Si23 and Si12; Si12 is bonded to H150, Si24, Si28 and Si11; Si145 is bonded to H152, H151, C146 and Si11; H150 is bonded to Si12. It's the lower of the two in r²SCAN+rVV10, but in RPBE the product of the plain reaction energy lies lower.", "eV": {"r²SCAN+rVV10": -2.43, "HSE06-D3(BJ)": -2.54, "rev-vdW-DF2": -2.21, "RPBE": -1.68}, "agreement": "The slab's 3 methods with dispersion agree on the sign, and span 0.33 eV, or 14% of r²SCAN+rVV10's value. RPBE, without dispersion, has the same sign as r²SCAN+rVV10."}], "rate_constants": {"about": "log₁₀ of rates in s⁻¹ over one saddle at one site, by harmonic transition-state theory. Each takes its method's energies, and r²SCAN+rVV10's quantum vibrations of the atoms that the zero-point terms cover, with those under 50 cm⁻¹ raised to that. The spread is that of the methods with dispersion. It isn't the whole error, since tunnelling, other paths, anharmonic motion and the other atoms' entropy are left out. None is given where a barrier is too low for the theory, or from a molecule that the method binds by under 3kT. They haven't been checked against measurements, and aren't rates of growth or etching.", "tables": [{"of": "From the gas over the saddle. It's for a free site and an ideal gas at 1 Torr, and holds while adsorbed molecules mostly desorb again. None is given where they would mostly fill the site.", "rates": [{"celsius": 400, "log10_per_second": {"r²SCAN+rVV10": 3.3, "HSE06-D3(BJ)": 4.1, "rev-vdW-DF2": 2.4, "RPBE": -1.1}, "spread_in_decades": 1.7}, {"celsius": 600, "log10_per_second": {"r²SCAN+rVV10": 3.0, "HSE06-D3(BJ)": 3.6, "rev-vdW-DF2": 2.3, "RPBE": -0.4}, "spread_in_decades": 1.3}, {"celsius": 800, "log10_per_second": {"r²SCAN+rVV10": 2.9, "HSE06-D3(BJ)": 3.3, "rev-vdW-DF2": 2.3, "RPBE": 0.1}, "spread_in_decades": 1.0}, {"celsius": 1000, "log10_per_second": {"r²SCAN+rVV10": 2.8, "HSE06-D3(BJ)": 3.2, "rev-vdW-DF2": 2.3, "RPBE": 0.5}, "spread_in_decades": 0.9}]}, {"of": "From the path's start over the saddle. The molecule can desorb instead, so this doesn't rank gases by how readily they react.", "rates": [{"celsius": 400, "log10_per_second": {"r²SCAN+rVV10": 10.3, "HSE06-D3(BJ)": 10.2, "rev-vdW-DF2": 9.8, "RPBE": null}, "spread_in_decades": 0.5}, {"celsius": 600, "log10_per_second": {"r²SCAN+rVV10": 10.7, "HSE06-D3(BJ)": 10.7, "rev-vdW-DF2": 10.3, "RPBE": null}, "spread_in_decades": 0.4}, {"celsius": 800, "log10_per_second": {"r²SCAN+rVV10": 11.0, "HSE06-D3(BJ)": 10.9, "rev-vdW-DF2": 10.6, "RPBE": null}, "spread_in_decades": 0.4}, {"celsius": 1000, "log10_per_second": {"r²SCAN+rVV10": 11.1, "HSE06-D3(BJ)": 11.1, "rev-vdW-DF2": 10.9, "RPBE": null}, "spread_in_decades": 0.2}]}, {"of": "Backwards from the path's end over the saddle.", "rates": [{"celsius": 400, "log10_per_second": {"r²SCAN+rVV10": -2.8, "HSE06-D3(BJ)": -2.8, "rev-vdW-DF2": -2.1, "RPBE": -2.3}, "spread_in_decades": 0.7}, {"celsius": 600, "log10_per_second": {"r²SCAN+rVV10": 0.7, "HSE06-D3(BJ)": 0.8, "rev-vdW-DF2": 1.3, "RPBE": 1.1}, "spread_in_decades": 0.6}, {"celsius": 800, "log10_per_second": {"r²SCAN+rVV10": 3.0, "HSE06-D3(BJ)": 3.0, "rev-vdW-DF2": 3.4, "RPBE": 3.3}, "spread_in_decades": 0.4}, {"celsius": 1000, "log10_per_second": {"r²SCAN+rVV10": 4.5, "HSE06-D3(BJ)": 4.5, "rev-vdW-DF2": 4.9, "RPBE": 4.8}, "spread_in_decades": 0.4}]}]}, "notes": ["HSE06-D3(BJ)'s values are less sure, since the program warned of the surface before the step, the path's start, the saddle and the path's end (dispersion reference change)."], "states": {"about": "All of these are r²SCAN+rVV10's, unless a key names another method. An atom's number is its place in the cell, and a bonded neighbour is any atom within about 1.3 times the sum of the covalent radii, which at a saddle can be a mere contact. Energies count from the surface before the step, with any arriving gas far away. An imaginary wavenumber is from DFT's curvature along a direction that the optimiser's model gave, so its size is a lower limit. Stiff vibrations are the harmonic ones above 1300 cm⁻¹, of the atoms around the reacting bonds alone. Bader's charges are left out where their basins were doubtful, and on a slab with covalent bonds between like atoms, where their signs can mislead. Löwdin's are on another scale, and are too positive by the electrons that their orbitals miss, as their mean shows. Atoms' moments are Hirshfeld's. A slab's gap and edges are those of the whole thin slab at its k-points, surface states and underside included, so they aren't the material's own. Those points omit Γ, so they can overstate even the slab's gap, and serve only to compare states. Where a molecule has no bound empty level, its LUMO is a state of its box. The dipole is the whole cell's, and is positive where its positive end is on top.", "in_order": [{"state": "the surface before the step", "is": "a minimum", "bonded_neighbours_Å": {"Si11": "Si12 2.31, Si27 2.38, Si23 2.39", "Si12": "Si11 2.31, Si24 2.33, Si28 2.33"}, "loewdin_charges_e": {"Si11": -0.13, "Si12": 0.23, "mean of all atoms": 0.04}, "moments_muB": {"cell": 1.0, "Si8": 0.56}, "gap_eV": {"r²SCAN+rVV10": 0.6, "HSE06-D3(BJ)": 0.96}, "band_edges_from_the_vacuum_eV": {"r²SCAN+rVV10": {"highest_filled": -5.32, "lowest_empty": -4.72}, "HSE06-D3(BJ)": {"highest_filled": -5.47, "lowest_empty": -4.52}}, "dipole_e_Å": -0.32}, {"state": "the arriving gas", "is": "a molecule of SiCH₆", "lengths_Å": {"Si145–H150": 1.48}, "stiff_vibrations_per_cm": [1457, 1458, 2216, 2217, 2221, 3039, 3117, 3118], "bonded_neighbours_Å": {"Si145": "H152 1.48, H151 1.48, H150 1.48, C146 1.87", "H150": "Si145 1.48"}, "loewdin_charges_e": {"Si145": 0.74, "H150": -0.1, "mean of all atoms": 0.04}, "homo_lumo_gap_eV": {"r²SCAN+rVV10": 8.06, "HSE06-D3(BJ)": 8.33}}, {"state": "the path's start", "is": "a minimum", "energy_eV": -0.54, "lengths_Å": {"Si145–Si11": 3.82, "H150–Si12": 1.76, "Si145–H150": 1.56}, "stiff_vibrations_per_cm": [1438, 1447, 1863, 2234, 2274, 3029, 3107, 3122], "bonded_neighbours_Å": {"Si11": "Si12 2.38, Si27 2.39, Si23 2.40", "Si12": "H150 1.76, Si24 2.35, Si28 2.35, Si11 2.38", "Si145": "H151 1.48, H152 1.48, H150 1.56, C146 1.85", "H150": "Si145 1.56, Si12 1.76"}, "loewdin_charges_e": {"Si11": -0.22, "Si12": 0.24, "Si145": 0.86, "H150": -0.1, "mean of all atoms": 0.04}, "moments_muB": {"cell": 1.0, "Si8": 0.56}, "gap_eV": {"r²SCAN+rVV10": 0.62, "HSE06-D3(BJ)": 0.99}, "dipole_e_Å": 0.21}, {"state": "the saddle", "is": "a saddle", "energy_eV": -0.28, "lengths_Å": {"Si145–Si11": 2.84, "H150–Si12": 1.59, "Si145–H150": 1.74}, "angles_deg": {"H150–Si145–Si11": 80, "Si145–H150–Si12": 115}, "imaginary_wavenumber_per_cm": 154, "stiff_vibrations_per_cm": [1433, 1443, 1752, 2125, 2211, 3022, 3095, 3142], "bonded_neighbours_Å": {"Si11": "Si27 2.37, Si23 2.38, Si12 2.38, Si145 2.84", "Si12": "H150 1.59, Si24 2.35, Si28 2.35, Si11 2.38, Si145 2.81", "Si145": "H151 1.48, H152 1.50, H150 1.74, C146 1.86, Si12 2.81, Si11 2.84", "H150": "Si12 1.59, Si145 1.74"}, "loewdin_charges_e": {"Si11": -0.2, "Si12": 0.22, "Si145": 0.82, "H150": -0.05, "mean of all atoms": 0.04}, "moments_muB": {"cell": 1.0, "Si8": 0.57}, "gap_eV": {"r²SCAN+rVV10": 0.63, "HSE06-D3(BJ)": 1.0}, "dipole_e_Å": 0.04}, {"state": "the path's end", "is": "a minimum", "energy_eV": -2.38, "lengths_Å": {"Si145–Si11": 2.34, "H150–Si12": 1.49, "Si145–H150": 4.07}, "stiff_vibrations_per_cm": [1450, 1453, 2157, 2160, 2184, 3033, 3111, 3116], "bonded_neighbours_Å": {"Si11": "Si145 2.34, Si27 2.36, Si23 2.37, Si12 2.41", "Si12": "H150 1.49, Si24 2.36, Si28 2.36, Si11 2.41", "Si145": "H152 1.49, H151 1.49, C146 1.87, Si11 2.34", "H150": "Si12 1.49"}, "loewdin_charges_e": {"Si11": 0.0, "Si12": 0.16, "Si145": 0.62, "H150": -0.04, "mean of all atoms": 0.04}, "moments_muB": {"cell": 1.0, "Si8": 0.58}, "gap_eV": {"r²SCAN+rVV10": 0.63, "HSE06-D3(BJ)": 0.99}, "dipole_e_Å": -0.09}]}, "structures": {"about": "Positions in Å of the reacting groups and the atoms that hold them, with the vacuum along +z. The slab is periodic in its plane, so two bonded atoms may be printed a cell apart. The minima and saddles are r²SCAN+rVV10's.", "the path's start": "Si11 8.25 7.64 15.27; Si12 10.56 7.71 14.69; Si23 7.84 5.81 13.78; Si24 11.40 5.75 13.74; Si27 7.79 9.47 13.81; Si28 11.40 9.71 13.78; Si145 11.18 7.74 17.72; C146 10.47 6.11 18.22; H147 10.28 6.12 19.29; H148 9.53 5.92 17.71; H149 11.16 5.30 18.00; H150 11.49 7.70 16.19; H151 10.30 8.91 17.90; H152 12.54 7.99 18.24", "the saddle": "Si11 8.29 7.63 15.16; Si12 10.64 7.71 14.75; Si23 7.83 5.76 13.76; Si24 11.41 5.73 13.74; Si27 7.78 9.51 13.80; Si28 11.40 9.72 13.78; Si145 9.92 7.91 17.46; C146 9.19 6.36 18.19; H147 9.42 6.34 19.26; H148 8.12 6.30 18.02; H149 9.65 5.48 17.74; H150 11.16 7.70 16.26; H151 9.24 9.22 17.52; H152 11.19 8.14 18.23", "the path's end": "Si11 8.39 7.65 15.00; Si12 10.80 7.70 15.00; Si23 7.82 5.73 13.74; Si24 11.40 5.79 13.76; Si27 7.79 9.56 13.74; Si28 11.39 9.66 13.81; Si145 7.33 7.86 17.08; C146 7.60 6.41 18.23; H147 7.12 6.60 19.20; H148 7.18 5.50 17.81; H149 8.66 6.24 18.41; H150 11.34 7.67 16.39; H151 5.88 8.03 16.78; H152 7.82 9.13 17.69"}, "notes_on_the_results": {"doubts": ["The program warned of the lowest product in HSE06-D3(BJ) (dispersion reference change)."]}, "run_times": ["relaxations with the learned potential PET-MAD and D3(BJ) (144 atoms): 76 s on 8 vCPUs (Intel Xeon).", "r²SCAN+rVV10 relaxation in our DFT code, with the learned potential PET-MAD choosing the steps, 13 runs (144 to 152 atoms): 305 to 743 s each on 16 vCPUs (AMD EPYC, Intel Xeon).", "r²SCAN+rVV10 single point in our DFT code, with a search for lower electronic states, 16 runs (144 to 152 atoms): 158 to 713 s each on 16 vCPUs (AMD EPYC, AMD EPYC 9755, Intel Xeon, Intel Xeon 6975P-C).", "search for the step's paths with the learned potential PET-MAD and D3(BJ), 2 runs (152 to 165 atoms): 3,166 to 3,787 s each on 16 vCPUs (AMD EPYC).", "r²SCAN+rVV10 relaxation of a molecule in our DFT code, with the learned potential PET-MAD choosing the steps (8 atoms): 19 s on 8 vCPUs (AMD EPYC).", "r²SCAN+rVV10 single point of a molecule in our DFT code, with a search for lower electronic states (8 atoms): 18 s on 8 vCPUs (AMD EPYC).", "r²SCAN+rVV10 search for saddles and their ends in our DFT code, with the learned potential PET-MAD choosing the steps (152 atoms): 4,423 s on 16 vCPUs (Intel Xeon).", "search for the lowest product with the learned potential PET-MAD and D3(BJ) (152 atoms): 379 s on 16 vCPUs (Intel Xeon).", "rev-vdW-DF2 single point in our DFT code, with a search for lower electronic states, 2 runs (144 to 152 atoms): 135 to 174 s each on 16 vCPUs (AMD EPYC, Intel Xeon 6975P-C).", "RPBE single point in our DFT code, with a search for lower electronic states, 2 runs (144 to 152 atoms): 107 to 134 s each on 16 vCPUs (AMD EPYC, Intel Xeon 6975P-C).", "HSE06-D3(BJ) single point in our DFT code, with a search for lower electronic states (152 atoms): 33 s on one H100.", "rev-vdW-DF2 single point of a molecule in our DFT code, with a search for lower electronic states (8 atoms): 14 s on 8 vCPUs (AMD EPYC).", "RPBE single point of a molecule in our DFT code, with a search for lower electronic states (8 atoms): 9 s on 8 vCPUs (AMD EPYC).", "HSE06-D3(BJ) single point of a molecule in our DFT code, with a search for lower electronic states (8 atoms): 14 s on 8 vCPUs (AMD EPYC).", "HSE06-D3(BJ) single point in our DFT code, with a search for lower electronic states (144 atoms): 23 s on one H200.", "rev-vdW-DF2 single points on 3 structures in our DFT code, with a search for lower electronic states (152 atoms): 465 s on 16 vCPUs (Intel Xeon).", "RPBE single points on 3 structures in our DFT code, with a search for lower electronic states (152 atoms): 411 s on 16 vCPUs (AMD EPYC).", "HSE06-D3(BJ) single points on 3 structures in our DFT code, with a search for lower electronic states (152 atoms): 75 s on one H200.", "r²SCAN+rVV10 force constants by finite differences in our DFT code, 4 runs (144 to 152 atoms): 2,053 to 3,414 s each on 16 vCPUs (AMD EPYC, Intel Xeon).", "r²SCAN+rVV10 force constants by finite differences in our DFT code (8 atoms): 98 s on 8 vCPUs (AMD EPYC)."]}